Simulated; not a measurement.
{"formula": "BiNi2Te2", "space_group": "P6_3/mmc", "property": "plasma frequency and Fermi velocity", "method": {"name": "r²SCAN+rVV10", "program": "The DFT code and BoltzTraP2 26.3.1", "known_error": "In our tests on 28 metals, its plasma frequencies missed the measured ones by 13% in the median and were mostly too high, most of all in the magnets Fe and FeSn, at 1.7 and 2.6 times the measured."}, "notes": ["BoltzTraP2 interpolated the bands from 3573 irreducible k-points. The sums over the Fermi surface are at 300 K, without spin–orbit coupling. The plasma frequency is Drude's, unscreened. All electrons are taken to have one mean free path λ, which isn't calculated. Correlations that make electrons heavier are left out."], "values": {"plasma_frequency_eV": 3.88, "rms_fermi_velocity_1e5_m_per_s": 4.87, "resistivity_times_mean_free_path_1e-16_ohm_m2": 16.6, "lowest_plasma_frequency_eV": 2.76, "highest_plasma_frequency_eV": 4.33, "resistivity_times_mean_free_path_along_best_axis_1e-16_ohm_m2": 13.6, "resistivity_times_mean_free_path_along_worst_axis_1e-16_ohm_m2": 29.5}, "structure": {"cell": {"a": 3.965, "c": 15.99}, "sites": [["Bi", "2c", "1/3", "2/3", 0.25], ["Ni", "4e", 0, 0, 0.1617], ["Te", "4f", "1/3", "2/3", 0.5906]], "relaxed_in": "r²SCAN+rVV10", "starting_structure": "a calculated one, made by putting other elements into a structure from the Materials Project or the Crystallography Open Database and relaxing it with the learned potential PET-OMat"}, "ground_state": {"method": "r²SCAN+rVV10", "program": "dft", "energy_above_hull_meV_per_atom": 10, "magnetic_order": "none"}, "notes_on_the_results": {"notes": ["The plasma frequency is 4.33 eV in the ab plane and 2.76 along c, with a root mean square of 3.88. On their own k-mesh, these sums have 0.53 states per eV and atom at the Fermi level.", "The resistivity times λ is 13.6 × 10⁻¹⁶ Ω m² in the ab plane and 29.5 along c, with a harmonic mean of 16.6."]}, "run_times": {"this_property": ["r²SCAN+rVV10 single point with band energies (10 atoms, 300 k-points, bands at 38 k-points): 17 s on 4 vCPUs (AMD EPYC).", "r²SCAN+rVV10 single point with band energies, 13 runs (10 atoms, 300 k-points): from 11 s (bands at 99 k-points) to 41 s (bands at 1,191 k-points) on 16 vCPUs (AMD EPYC), summing to 5.6 min.", "BoltzTraP2, band interpolation and Boltzmann transport, 5 runs (10 atoms): from 5 s (11 bands, 38 irreducible k-points) to 24 s (12 bands, 1,400 irreducible k-points) on 4 vCPUs (AMD EPYC), summing to 50 s.", "BoltzTraP2, band interpolation and Boltzmann transport (10 atoms, 11 bands, 3,573 irreducible k-points): 85 s on 32 vCPUs (AMD EPYC).", "Together these used 2.3 vCPU-hours."]}}